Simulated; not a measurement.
{"formula": "MnF3·3H2O", "space_group": "P2_1/c", "property": "magnetic ground state among collinear orders", "method": {"name": "r²SCAN+U+rVV10 (U = 1.7 eV on Mn)", "program": "dft", "known_error": "On oxides and halides with a U in our tests, it told rightly whether a magnet has a net moment or is an antiferromagnet in 158 of 184, missed measured ordered moments by 0.3 μB on average, and gave an order to 10 of 11 that really have none. Its competing phases and elements may have used any of our builds. Put on one zero, their energies agreed within 0.13 meV per atom in nine of ten, but about one magnetic run in fifty ended in another state."}, "notes": ["The moments are spins alone, and a site's is that within a sphere whose radius is about 0.4 of its atom's shortest bond.", "A label such as Mn1 counts that element's sites, in the structure's order.", "In our tests on oxides, the gap in r²SCAN with a U missed measured ones by 0.5 eV on average, and was about as often too wide as too narrow."], "caution": "Some of these results are doubtful; see the notes after them.", "values": {"magnetic_order": "ferromagnetic", "kind_of_order_is_decided_in_this_method": false, "net_moment_μB_per_formula_unit": 4.0, "magnetisation_T": 0.38, "site_moments_μB": {"Mn1": 3.25, "Mn2": 3.29}, "list_of_orders": [{"order": "spins opposed in none of the Mn1–Mn2 pairs at 4.84 Å, half at 5.64 Å and all at 5.70 Å", "energy_meV_per_magnetic_atom": 0.0}, {"order": "parallel spins", "energy_meV_per_magnetic_atom": 0}, {"order": "spins opposed in none of the Mn1–Mn2 pairs at 4.84 Å, half at 5.64 Å and none at 5.70 Å", "energy_meV_per_magnetic_atom": 0.0}, {"order": "spins opposed in none of the Mn1–Mn2 pairs at 4.84 Å, all at 5.64 Å and none at 5.70 Å", "energy_meV_per_magnetic_atom": 0.1}, {"order": "spins opposed in all of the Mn1–Mn2 pairs at 4.84 Å, all at 5.64 Å and all at 5.70 Å", "energy_meV_per_magnetic_atom": 2.2}]}, "structure": {"cell": {"a": 6.329, "b": 9.332, "c": 8.475, "beta": 99.73}, "sites": [["Mn", "2a", 0, 0, 0], ["Mn", "2d", 0.5, 0, 0.5], ["O", "4e", 0.0629, 0.0623, 0.7709], ["O", "4e", 0.2721, 0.6151, 0.5345], ["O", "4e", 0.3386, 0.1875, 0.3937], ["H", "4e", 0.0455, 0.5753, 0.8254], ["H", "4e", 0.2019, 0.046, 0.7384], ["H", "4e", 0.2631, 0.7195, 0.5162], ["H", "4e", 0.2596, 0.1844, 0.2848], ["H", "4e", 0.2565, 0.246, 0.4569], ["H", "4e", 0.378, 0.5976, 0.6319], ["F", "4e", 0.1478, 0.1555, 0.0884], ["F", "4e", 0.2429, 0.6061, 0.9758], ["F", "4e", 0.4582, 0.056, 0.702]], "relaxed_in": "r²SCAN+U+rVV10 (U = 1.7 eV on Mn)", "starting_structure": "a measured one from the Crystallography Open Database"}, "ground_state": {"method": "r²SCAN+U+rVV10", "program": "dft", "energy_above_hull_meV_per_atom": 0}, "notes_on_the_results": {"notes": ["By their coarse meshes of k-points, the list's energies can be several meV off.", "The magnetic order is undecided, since the lowest states are too close to rank with confidence. One of them has opposed spins and no net moment, and the values are for another.", "This is the lowest state found from 19 collinear starts. The list's distances and energies, per Mn, are from rougher runs with fewer k-points, on the structure relaxed from parallel spins. With the full k-points, and relaxed only where that promised a gain, the best other state lies within 0.1 meV per Mn of it. The list leaves out further states, from +1.0 up.", "The electrons with a U may settle in several states, and this is the lowest that a search found in this cell."]}}